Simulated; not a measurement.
{"formula": "Mg4Pd5Bi", "space_group": "P4/mmm", "property": "plasma frequency and Fermi velocity", "method": {"name": "r²SCAN", "program": "The DFT code and BoltzTraP2 26.3.1", "known_error": "In our tests on 28 metals, its plasma frequencies missed the measured ones by 13% in the median and were mostly too high, most of all in the magnets Fe and FeSn, at 1.7 and 2.6 times the measured."}, "notes": ["BoltzTraP2 interpolated the bands from 814 irreducible k-points. The sums over the Fermi surface are at 300 K, without spin–orbit coupling. The plasma frequency is Drude's, unscreened. All electrons are taken to have one mean free path λ, which isn't calculated. Correlations that make electrons heavier are left out."], "values": {"plasma_frequency_eV": 5.58, "rms_fermi_velocity_1e5_m_per_s": 7.47, "resistivity_times_mean_free_path_1e-16_ohm_m2": 12.7, "lowest_plasma_frequency_eV": 4.7, "highest_plasma_frequency_eV": 5.98, "resistivity_times_mean_free_path_along_best_axis_1e-16_ohm_m2": 10.9, "resistivity_times_mean_free_path_along_worst_axis_1e-16_ohm_m2": 19.0}, "structure": {"cell": {"a": 3.229, "c": 16.12}, "sites": [["Mg", "2g", 0, 0, 0.0943], ["Mg", "2g", 0, 0, 0.2846], ["Pd", "1c", 0.5, 0.5, 0], ["Pd", "2h", 0.5, 0.5, 0.1882], ["Pd", "2h", 0.5, 0.5, 0.3754], ["Bi", "1b", 0, 0, 0.5]], "relaxed_in": "r²SCAN", "starting_structure": "a calculated one from the Alexandria database"}, "ground_state": {"method": "r²SCAN", "program": "dft", "energy_above_hull_meV_per_atom": 35, "magnetic_order": "none"}, "notes_on_the_results": {"notes": ["The plasma frequency is 5.98 eV in the ab plane and 4.70 along c, with a root mean square of 5.58. On their own k-mesh, these sums have 0.36 states per eV and atom at the Fermi level.", "The resistivity times λ is 10.9 × 10⁻¹⁶ Ω m² in the ab plane and 19.0 along c, with a harmonic mean of 12.7."]}, "run_times": {"this_property": ["r²SCAN single point with band energies (10 atoms, 288 k-points, bands at 56 k-points): 19 s on 4 vCPUs (AMD EPYC).", "r²SCAN single point with band energies, 6 runs (10 atoms, 288 k-points): from 8 s (bands at 132 k-points) to 20 s (bands at 320 k-points) on 16 vCPUs (AMD EPYC), summing to 88 s.", "BoltzTraP2, band interpolation and Boltzmann transport, 4 runs (10 atoms, 7 bands): from 7 s (56 irreducible k-points) to 20 s (814 irreducible k-points) on 4 vCPUs (AMD EPYC), summing to 49 s.", "Together these used 28 vCPU-minutes."]}}